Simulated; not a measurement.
{"formula": "Cd3BeO4", "space_group": "Pmn2_1", "property": "effective masses", "method": {"name": "r²SCAN without spin–orbit coupling or phonons, as the bare bands' conductivity masses, averaged over each edge's carriers at 300 K", "program": "The DFT code and BoltzTraP2 26.3.1"}, "notes": ["A carrier's mass is the harmonic mean over directions.", "The distance to the next band is the least at one k-point, among the states within 0.1 eV of the edge.", "The remaining notes are on the crystal's structure and ground state.", "The gap of an oxide of Zn, Cd, In or tetravalent Sn in r²SCAN is often half the real one."], "caution": "Some of these results are doubtful; see the notes after them.", "structure": {"cell": {"a": 6.666, "b": 5.839, "c": 5.415}, "sites": [["Cd", "2a", 0, 0.1474, 0], ["Cd", "4b", 0.2449, 0.3259, 0.4961], ["Be", "2a", 0, 0.8228, 0.4931], ["O", "2a", 0, 0.0914, 0.5959], ["O", "2a", 0, 0.818, 0.1909], ["O", "4b", 0.2081, 0.6884, 0.5922]], "relaxed_in": "r²SCAN", "starting_structure": "a calculated one from the Alexandria database"}, "values": {"electron_mass_mₑ": 0.21, "electron_masses_by_direction_mₑ": {"along a": 0.2, "along b": 0.21, "along c": 0.22}, "electron_density_of_states_mass_mₑ": 0.2, "effective_density_of_conduction_states_at_300_K_per_cm3": 2.2e+18, "conduction_bottom_at": "Γ", "distance_to_the_next_conduction_band_eV": 3.41, "hole_mass_mₑ": 1.6, "hole_masses_by_direction_mₑ": {"along a": 0.83, "along b": 2.4, "along c": 3.6}, "hole_density_of_states_mass_mₑ": 1.8, "effective_density_of_valence_states_at_300_K_per_cm3": 6e+19, "valence_top_at": "Γ", "distance_to_the_next_valence_band_eV": 0.02}, "ground_state": {"method": "r²SCAN", "program": "dft", "energy_above_hull_meV_per_atom": 107, "magnetic_order": "none"}, "notes_on_the_results": {"notes": ["The gap of these bands, 0.86 eV, is well under HSE06's with spin–orbit coupling, 1.84, so a light band's mass is probably too light."], "on_the_method": {"known_error": "These bands' gap is far from HSE06's, which our tests don't cover, and a light band's mass can then be off by a factor of two or more."}}, "run_times": {"this_property": ["r²SCAN single point with band energies, 6 runs (16 atoms, 120 k-points): from 10 s (bands at 81 k-points) to 22 s (bands at 320 k-points) on 16 vCPUs (AMD EPYC), summing to 91 s.", "BoltzTraP2, band interpolation and Boltzmann transport (16 atoms, 6 bands, 427 irreducible k-points): 22 s on 4 vCPUs (AMD EPYC).", "Together these used 26 vCPU-minutes."]}}